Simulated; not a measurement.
{"formula": "Pb2HgF6", "space_group": "Immm", "property": "Bader charges", "method": {"name": "r²SCAN, with Bader's analysis of the density", "program": "our DFT code", "known_error": "In our tests on over 100 crystals, our DFT code's and VASP's mean charges of an element differed by 0.01 e in the median, and by about 0.3 e at most, in perchlorates, where our DFT code's match a calculation with all the electrons."}, "notes": ["A Bader charge is not an oxidation state: in a salt it's usually smaller, and in an alloy it also counts how the atoms share the space.", "Our own script averages the atoms' charges, and gives any maximum of the density on a bond between two like atoms of a non-metal or metalloid to those atoms.", "The values leave out spin–orbit coupling.", "The remaining notes are on the crystal's structure and ground state.", "Without spin–orbit coupling, the gap in r²SCAN of a halide of Tl or Pb is typically about 10% too narrow."], "values": {"mean_charges_e": {"Pb": 1.63, "Hg": 1.36, "F": -0.77}, "mean_basin_volumes_Å3": {"Pb": 20.7, "Hg": 17.9, "F": 14.2}}, "structure": {"cell": {"a": 4.129, "b": 5.779, "c": 12.221}, "sites": [["Pb", "4i", 0, 0, 0.3372], ["Hg", "2a", 0, 0, 0], ["F", "4h", 0, 0.2595, 0.5], ["F", "8l", 0, 0.2432, 0.1577]], "relaxed_in": "r²SCAN", "starting_structure": "a calculated one from the Alexandria database"}, "ground_state": {"method": "r²SCAN", "program": "our DFT code", "energy_above_hull_meV_per_atom": 0, "magnetic_order": "none"}, "run_times": {"this_property": ["Our DFT code, r²SCAN single point with Bader charges (9 atoms, 243 k-points): 21 s on 4 vCPUs (Intel Xeon)."]}}